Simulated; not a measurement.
{"formula": "Ca3In4Ge2", "space_group": "P-62m", "property": "relaxed structure and formation energy", "method": {"name": "r²SCAN", "program": "dft", "known_error": "On alloys and other crystals with few anions or none in our tests, it missed measured formation enthalpies by 0.05 eV per atom and volumes by 1.5% on average. Its competing phases and elements may have used any of our builds. Put on one zero, their energies agreed within 0.13 meV per atom in nine of ten, but about one magnetic run in fifty ended in another state."}, "notes": ["A learned potential took the relaxation's first steps, and DFT finished it. No distortion of lower symmetry was looked for, except any that an order of spins or orbitals brings, so the crystal may be unstable against one.", "The hull is built from a list of measured and predicted phases of these elements, in the same method. Most of those were relaxed by a learned potential and then loosely by DFT, which in a few left the potential's cell as it was.", "The states at the Fermi level are averaged over about 0.1 eV.", "A label such as In1 counts that element's sites, in the structure's order.", "The formation energy is relative to fcc Ca, tetragonal In and diamond Ge.", "Our list of phases has no other structure of this formula, so none was compared."], "structure": {"cell": {"a": 7.617, "c": 4.527}, "sites": [["Ca", "3f", 0.4173, 0, 0], ["In", "1a", 0, 0, 0], ["In", "3g", 0.7365, 0, 0.5], ["Ge", "2d", "1/3", "2/3", 0.5]], "relaxed_in": "r²SCAN", "before_relaxation": {"source": "a calculated one from the Alexandria database", "space_group": "P-62m", "cell": {"a": 7.593, "c": 4.661}, "sites": [["Ca", "3f", 0.4226, 0, 0], ["In", "1a", 0, 0, 0], ["In", "3g", 0.74, 0, 0.5], ["Ge", "2d", "1/3", "2/3", 0.5]]}}, "values": {"formation_energy_eV_per_atom": -0.541, "energy_above_hull_meV_per_atom": 42, "cohesive_energy_eV_per_atom": 3.16, "band_gap_eV": 0.0, "states_at_fermi_level_per_eV_per_atom": 0.38, "unenhanced_sommerfeld_coefficient_mJ_per_K2_per_mol_of_atoms": 0.89, "density_g_per_cm3": 5.29, "volume_Å3_per_atom": 25.27, "magnetic_order": "none", "dimensions_of_bonding": 3, "is_polar": false, "nearest_neighbours_Å": {"In–Ge": 2.84, "In–In": 3.02, "Ca–In": 3.18}, "neighbours": {"Ca": "7 In (1 at 3.18, 2 at 3.32 and 4 at 3.59 Å) and 4 Ge at 3.22 Å", "In1": "6 In at 3.02 Å and 3 Ca at 3.18 Å", "In2": "2 Ge at 2.84 Å, 4 In (2 at 3.02 and 2 at 3.48 Å) and 6 Ca (2 at 3.32 and 4 at 3.59 Å)", "Ge": "3 In at 2.84 Å and 6 Ca at 3.22 Å"}, "shortest_distances_of_other_pairs_Å": {"Ca–Ca": 3.96}, "lowest_mixture_of_other_formulas": [{"formula": "CaIn2", "space_group": "P6_3/mmc", "share_of_atoms": 0.667, "formation_energy_eV_per_atom": -0.594, "structure_is_from": "the Materials Project"}, {"formula": "CaGe2", "space_group": "R-3m", "share_of_atoms": 0.333, "formation_energy_eV_per_atom": -0.56, "structure_is_from": "the Materials Project"}], "energy_above_that_mixture_meV_per_atom": 42}, "notes_on_the_results": {"notes": ["The relaxed crystal is itself among the listed phases, one from Alexandria.", "No moments survive from a start with parallel spins."]}, "run_times": {"relaxation_and_ground_state": ["The learned potential PET-MAD, first guess at the structure, which DFT may not use (9 atoms): 19 s on 4 vCPUs (AMD EPYC).", "r²SCAN single point, 4 runs (9 atoms): from 12 s (200 k-points, light settings) to 24 s (539 k-points) on 4 vCPUs (AMD EPYC), summing to 69 s.", "r²SCAN relaxation (9 atoms, 200 k-points, 4 steps): 23 s on 4 vCPUs (AMD EPYC).", "r²SCAN relaxation (9 atoms, 539 k-points, 4 steps): 10 s on 16 vCPUs (AMD EPYC).", "r²SCAN single point with band energies (9 atoms, 225 k-points, bands at 116 k-points): 18 s on 16 vCPUs (AMD EPYC).", "Together these used 15 vCPU-minutes."]}}